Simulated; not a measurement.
{"formula": "MnP2S6", "space_group": "C2/c", "property": "altermagnetism and spin splitting", "method": {"name": "r²SCAN", "program": "dft", "known_error": "Its classing of a given order agreed with a second analysis for all 137 antiferromagnets in our tests, so it is as sure as the calculated order and structure."}, "notes": ["These values belong to the calculated collinear order, which may well not be the real one, and another order would have others.", "The remaining notes are on the crystal's structure and ground state.", "r²SCAN can choose the wrong magnetic order, or give one to a crystal that really has none."], "caution": "The crystal's structure or ground state is in some doubt; see the notes after the results.", "structure": {"cell": {"a": 12.748, "b": 12.557, "c": 5.707, "beta": 116.45}, "sites": [["Mn", "4e", 0, 0.2166, 0.25], ["P", "8f", 0.2199, 0.4163, 0.6491], ["S", "8f", 0.1087, 0.0848, 0.1243], ["S", "8f", 0.1328, 0.2867, 0.6692], ["S", "8f", 0.1524, 0.4402, 0.2389]], "relaxed_in": "r²SCAN", "starting_structure": "a calculated one from the Alexandria database"}, "values": {"is_altermagnet": false, "largest_spin_moment_within_a_sphere_μB": 4.18}, "ground_state": {"method": "r²SCAN", "program": "dft", "energy_above_hull_meV_per_atom": 63, "magnetic_order": "antiferromagnetic"}, "notes_on_the_results": {"notes": ["In the calculated order, spins are parallel out to 5.71 Å, and opposed in all of the Mn–Mn pairs at 5.77 Å and in all at 6.14 Å. The real crystal's pattern can be another.", "It isn't an altermagnet, since an inversion takes one spin's atoms to the other's, which makes the two spins' bands the same at every k-point. None of the orders that were searched is one.", "The remaining notes are on the crystal's structure and ground state.", "Another structure of this formula, one from Alexandria in space group C2, lies 13 meV per atom below the crystal.", "Without a U, the gap in r²SCAN of a compound with moments on an open d shell can be several times too narrow."]}}